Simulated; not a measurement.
{"formula": "FeAuBr4", "space_group": "P-42c", "property": "orbital make-up of the electronic states", "method": {"name": "r²SCAN+U+rVV10 (U = 2.5 eV on Fe), with Löwdin's projections of the states", "program": "our DFT code", "known_error": "In our tests on eleven compounds of Cr to Ni, VASP's U, which acts on other orbitals than our DFT code's, gave the d states 1 to 9 points more of the valence edge, in one made the lowest empty state another band's, and moved the d states' centre up by up to 0.4 eV and the anion's p down by up to 0.6 in the five where those were compared, while another choice of orbitals often changes a share by 10 to 60% of itself."}, "notes": ["Our DFT code projects the states on free atoms' orbitals, made orthogonal by Löwdin's method, and our own script averages over energy, so counts and shares are approximate.", "A shell's centre is the mean energy of the middle 80% of its filled states, over all its element's atoms, and its marks are the means around their 10% and 90% points. Its count includes its share of the bonds, so a formally empty shell has one too.", "Energies are from the valence-band top, and states are counted down to −12 eV, or −17 for Br 4p. A shell may have gaps between its marks, so its centre is a mean and needn't be a level. Weight in a distant band can pull a mark far out, and the centre too.", "The U lowers the filled states of the shell that it acts on and raises the empty ones, so these figures depend on its size.", "The shares of the highest filled and the lowest empty state are means over any states that are degenerate with them. Those within 0.3 eV can differ, since a flatter band nearby can outweigh that state.", "The rest of the states lies in shells that aren't named, such as most elements' outer s, or in no orbital, as between the atoms. Most metals' empty p shells aren't projected on, so their neighbours' counts and shares take in part of that weight.", "These states are calculated without spin–orbit coupling, which would split Au 5d and Br 4p.", "The remaining notes are on the crystal's structure and ground state.", "In our tests on five chlorides and bromides, the gap in r²SCAN with a U was up to 1.5 eV too narrow.", "r²SCAN+U+rVV10 can choose the wrong magnetic order, or give one to a crystal that really has none."], "structure": {"cell": {"a": 5.743, "c": 11.042}, "sites": [["Fe", "2b", 0.5, 0, 0.25], ["Au", "2e", 0, 0, 0], ["Br", "8n", 0.2612, 0.2742, 0.6326]], "relaxed_in": "r²SCAN+U+rVV10 (U = 2.5 eV on Fe)", "starting_structure": "a calculated one from the Alexandria database"}, "values": {"filled_shells": {"Fe 3d": {"electrons_per_atom": 6.0, "centre_eV": -6.09, "lower_mark_eV": -6.8, "upper_mark_eV": -1.9}, "Au 5d": {"electrons_per_atom": 9.8, "centre_eV": -2.05, "lower_mark_eV": -3.8, "upper_mark_eV": -0.3}, "Br 4p": {"electrons_per_atom": 5.4, "centre_eV": -2.64, "lower_mark_eV": -4.5, "upper_mark_eV": -0.6}}, "shares_within_0.3_eV_of_the_valence_band_top_percent": {"Br 4p": 54, "Au 5d": 41, "Fe 3d": 3, "the rest": 2}, "shares_within_0.3_eV_of_the_conduction_band_bottom_percent": {"Fe 3d": 76, "Br 4p": 19, "Au 5d": 2, "the rest": 3}, "shares_of_the_highest_filled_state_percent": {"Br 4p": 58, "Au 5d": 40, "the rest": 2}, "shares_of_the_lowest_empty_state_percent": {"Fe 3d": 82, "Br 4p": 6, "Au 5d": 2, "the rest": 10}}, "ground_state": {"method": "r²SCAN+U+rVV10", "program": "our DFT code", "energy_above_hull_meV_per_atom": 130, "magnetic_order": "antiferromagnetic"}, "run_times": {"this_property": ["Our DFT code, r²SCAN+U+rVV10 single point with density of states (12 atoms, 75 k-points, 500-point k-mesh for the density of states, spin-polarised): 1.9 min on 16 vCPUs (Intel Xeon)."]}}